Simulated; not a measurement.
{"formula": "BeSiAsP", "space_group": "I2_12_12_1", "property": "Seebeck coefficient against doping and temperature", "of": {"carriers": "holes"}, "method": {"name": "Boltzmann equation at a constant relaxation time, on r²SCAN's bands with spin–orbit coupling", "program": "The DFT code and BoltzTraP2 26.3.1", "known_error": "In our only tests with gaps over 1 eV in r²SCAN, on three oxides and TiCoSb, whose gaps reach 2.2 eV, it fell short of all 14 measured coefficients, typically by a third."}, "notes": ["BoltzTraP2 interpolated the bands from 478 k-points that symmetry leaves distinct, and misses further points near the edges by about 1 meV.", "Each mass is that of one parabolic band with as many holes and the same conductivity or Seebeck coefficient.", "The values without an axis are for grains of all orientations side by side.", "While one sign of carrier conducts, the coefficient depends on how the relaxation time changes with energy, and not on its length. The second set of values has scattering in proportion to the density of states, which in doped crystals missed measurements by more, nearly always falling short, and sometimes had the wrong sign.", "Doping only moves the Fermi level in the static crystal's bands, which is crude at 10²¹ per cm³. Phonon drag and polarons are left out, and whether the crystal can be so doped or so heated isn't calculated.", "The remaining notes are on the crystal's structure and ground state.", "The gap in r²SCAN is typically 20 to 30% too narrow, by our tests."], "caution": "Some of these results are doubtful; see the notes after them.", "values": {"net_doping_per_cm3": [1e+18, 1e+19, 1e+20, 1e+21], "seebeck_coefficient_microvolt_per_K": {"300 K": [478, 287, 131, 44], "600 K": [600, 404, 220, 83], "900 K": [661, 470, 279, 118]}, "seebeck_coefficient_with_scattering_by_density_of_states_microvolt_per_K": {"300 K": [374, 195, 71, 24], "600 K": [505, 311, 144, 47], "900 K": [560, 382, 200, 69]}, "seebeck_coefficient_by_axis_microvolt_per_K": {"a": {"300 K": [478, 287, 131, 44], "600 K": [600, 403, 220, 83], "900 K": [662, 470, 278, 118]}, "b": {"300 K": [478, 286, 131, 44], "600 K": [600, 404, 221, 84], "900 K": [663, 470, 279, 118]}, "c": {"300 K": [479, 288, 131, 44], "600 K": [600, 404, 221, 83], "900 K": [658, 470, 279, 117]}}, "conductivity_over_relaxation_time_1e18_per_ohm_m_s": {"300 K": [0.062, 0.62, 6.0, 57], "600 K": [0.06, 0.6, 5.9, 56], "900 K": [0.059, 0.58, 5.8, 55]}, "conductivity_over_relaxation_time_by_axis_1e18_per_ohm_m_s": {"a": {"300 K": [0.064, 0.63, 6.1, 58], "600 K": [0.061, 0.61, 6.0, 57], "900 K": [0.06, 0.59, 5.9, 56]}, "b": {"300 K": [0.063, 0.63, 6.1, 58], "600 K": [0.061, 0.6, 6.0, 57], "900 K": [0.059, 0.59, 5.8, 56]}, "c": {"300 K": [0.059, 0.59, 5.8, 56], "600 K": [0.058, 0.58, 5.7, 55], "900 K": [0.057, 0.56, 5.6, 53]}}, "undoped_seebeck_coefficient_microvolt_per_K": {"600 K": -21, "900 K": 20}, "undoped_seebeck_coefficient_with_scattering_by_density_of_states_microvolt_per_K": {"600 K": -566, "900 K": -378}, "undoped_seebeck_coefficient_by_axis_microvolt_per_K": {"a": {"600 K": 131, "900 K": 94}, "b": {"600 K": 223, "900 K": 150}, "c": {"600 K": -283, "900 K": -129}}, "undoped_conductivity_over_relaxation_time_1e18_per_ohm_m_s": {"600 K": 9.6e-05, "900 K": 0.0072}, "undoped_conductivity_over_relaxation_time_by_axis_1e18_per_ohm_m_s": {"a": {"600 K": 8.6e-05, "900 K": 0.0066}, "b": {"600 K": 7.9e-05, "900 K": 0.0062}, "c": {"600 K": 0.00012, "900 K": 0.0086}}, "undoped_carriers_of_each_sign_per_cm3": {"600 K": 760000000000000.0, "900 K": 5.9e+16}, "fermi_level_below_the_valence_band_top_eV": {"300 K": [-0.06, 0.0, 0.09, 0.31], "600 K": [-0.2, -0.08, 0.06, 0.3], "900 K": [-0.37, -0.19, 0.0, 0.28]}, "conductivity_mass_in_electron_masses": {"300 K": [0.45, 0.46, 0.47, 0.49], "600 K": [0.47, 0.47, 0.48, 0.5], "900 K": [0.48, 0.48, 0.49, 0.51]}, "seebeck_mass_in_electron_masses": {"300 K": [0.89, 0.92, 1.1, 1.5], "600 K": [1.1, 1.2, 1.2, 1.5], "900 K": [1.3, 1.3, 1.3, 1.5]}, "highest_power_factor_over_relaxation_time_1e10_W_per_m_K2_s": {"300 K": 12, "600 K": 41, "900 K": 77}, "doping_at_that_power_factor_per_cm3": {"300 K": 5e+20, "600 K": 6e+20, "900 K": 9e+20}, "seebeck_coefficient_at_that_power_factor_microvolt_per_K": {"300 K": 65, "600 K": 108, "900 K": 122}, "with_a_coefficient_of_at_least_100_microvolt_per_K": {"highest_power_factor_over_relaxation_time_1e10_W_per_m_K2_s": {"300 K": 11}, "doping_at_that_power_factor_per_cm3": {"300 K": 2e+20}, "seebeck_coefficient_at_that_power_factor_microvolt_per_K": {"300 K": 100}}, "gap_of_these_bands_eV": 1.1}, "structure": {"cell": {"a": 5.221, "b": 5.233, "c": 10.416}, "sites": [["Be", "4c", 0, 0.25, 0.119], ["Si", "4c", 0, 0.25, 0.6213], ["As", "4a", 0.7692, 0, 0.25], ["P", "4b", 0.25, 0.0107, 0]], "relaxed_in": "r²SCAN", "starting_structure": "a calculated one from the Open Quantum Materials Database"}, "ground_state": {"method": "r²SCAN", "program": "dft", "energy_above_hull_meV_per_atom": 8, "magnetic_order": "none"}, "notes_on_the_results": {"notes": ["The bands have a gap of 1.10 eV, against a gap of 1.16 eV without spin–orbit coupling.", "Within 0.3 eV of their top, the valence bands have maxima at Γ (one valley), at Γ (one valley, 0.02 eV lower) and at Γ (one valley, 0.20 eV lower).", "At 900 K and light doping, the undoped crystal's own electrons and holes shrink the second set's values, which then hang on the gap.", "The undoped values hang on the gap, and the coefficient above all on the assumption that electrons and holes have the same relaxation time. At 900 K the two sets disagree even in its sign, so the bands alone don't settle it. At 600 and 900 K they hold only for a perfect crystal, since a real one's defects can outnumber so few carriers. At 600 K the coefficient can be tens of μV/K off, since the sums count no state over 18 kT from the Fermi level. At 300 K the gap is too wide for the sums to give them.", "The highest power factor is sought among the dopings of 10¹⁷ to 10²¹ per cm³ that give the coefficient the carriers' own sign, and leave the Fermi level within 0.5 eV of the gap. At 300 K its coefficient is under 100 μV/K in size, so the carriers' own conduction of heat would leave a poor thermoelectric."]}, "run_times": {"this_property": ["r²SCAN+SOC single point with band energies, 4 runs (8 atoms, 72 k-points): from 11 s (bands at 48 k-points) to 22 s (bands at 250 k-points) on 16 vCPUs (AMD EPYC), summing to 66 s.", "BoltzTraP2, band interpolation and Boltzmann transport (8 atoms, 14 bands, 478 irreducible k-points): 22 s on 4 vCPUs (AMD EPYC).", "BoltzTraP2, band interpolation and search for valleys (8 atoms, 14 bands, 478 irreducible k-points): 20 s on 4 vCPUs (AMD EPYC).", "Together these used 20 vCPU-minutes."]}}